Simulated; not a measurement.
{"formula": "SrFeRuAs2", "space_group": "I-4m2", "property": "Mössbauer parameters", "of": {"nucleus": "99Ru"}, "method": {"name": "r²SCAN", "program": "dft", "known_error": "In our tests its isomer shifts missed 11 measured ones by 0.06 mm/s on average, of a range of 1.9."}, "notes": ["The parameters are for atoms at rest. Velocities are for the γ ray of 89.4 keV. The coupling is eQVzz, for the excited level's tabulated quadrupole moment Q of +231 mb (Stone, IAEA, INDC(NDS)-0833, 2021).", "The hyperfine field rests on the calculated magnetic order, leaves out its orbital and dipolar parts, which can be as large, and isn't given as a value. In our tests on two oxides, with parallel spins, it was 0.9 and 2.9 times the measured one.", "The isomer shift is against Ru metal, from the density at the nucleus by a straight line that is fitted to the measured shifts of 11 sites. Four of those are complex ions, which we calculated in salts of our own choice. We haven't compared this nucleus's calculated couplings with measured ones.", "The gradients are those of the magnetic state, whose order, uneven filling of the orbitals or slight distortion can give a site a gradient or an asymmetry that the structure's symmetry forbids.", "The remaining notes are on the crystal's structure and ground state.", "r²SCAN puts the magnetic metals Cr, Fe and Co too low in energy beside many of their compounds, so one that has been made can seem unstable, most of all where that element is among its competing phases.", "r²SCAN can give a metal moments that are too large, or that the real one lacks, and can choose the wrong order."], "structure": {"cell": {"a": 3.999, "c": 12.346}, "sites": [["Sr", "2a", 0, 0, 0], ["Fe", "2c", 0, 0.5, 0.25], ["Ru", "2d", 0, 0.5, 0.75], ["As", "4e", 0, 0, 0.3612]], "relaxed_in": "r²SCAN", "starting_structure": "a calculated one from the Open Quantum Materials Database"}, "values": {"sites": {"Ru": {"isomer_shift_mm_per_s": -0.48, "quadrupole_coupling_mm_per_s": 0.18, "Vzz_1e21_V_per_m2": 2.33, "asymmetry": 0.07, "Vzz_axis": "along c", "contact_hyperfine_field_T": null}}}, "ground_state": {"method": "r²SCAN", "program": "dft", "energy_above_hull_meV_per_atom": 59, "magnetic_order": "antiferromagnetic"}, "notes_on_the_results": {"notes": ["At Ru the calculation gives a contact hyperfine field of size 1.2 T.", "By Löwdin's projections, Ru's d orbitals hold 7.52 electrons, and dxy + dx²−y² − (dxz + dyz)/2 − dz² is −0.10, with z along the axis of Vzz. These counts move charge from anions to cations, so they compare only between sites with like neighbours, and to about 0.03 electron. A positive imbalance makes Vzz more positive, but uneven p orbitals, which aren't counted, often outweigh it."]}, "run_times": {"this_property": ["r²SCAN single point with electric field gradients, 2 runs (10 atoms, spin-polarised): 93 s (972 k-points) and 4.3 min (2,048 k-points) on 16 vCPUs (AMD EPYC).", "r²SCAN single point (10 atoms, 504 k-points, spin-polarised): 86 s on 16 vCPUs (AMD EPYC).", "Together these used 2.0 vCPU-hours."]}}